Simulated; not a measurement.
{"formula": "Li2S2O7", "space_group": "Pnma", "property": "elastic stiffness", "method": {"name": "r²SCAN, from the stresses under strains of about 1% with the atoms relaxed, at 0 K", "program": "dft", "known_error": "In our tests of r²SCAN on semiconductors and insulators without moments, the bulk modulus was typically 6% from the measured one (167 crystals), and the shear modulus 4%, mostly too high (57)."}, "notes": ["The constants are the independent ones, in Voigt's notation, with x along a and y in the plane of a and b.", "The first three moduli are a polycrystal's, as Hill's means of Reuss's and Voigt's bounds, and they give the sound speeds and the Debye temperature. The hydrostatic bulk modulus is a single crystal's, in the limit of zero pressure. The minimum conductivity is Cahill's estimate of what vibrations alone would carry in the same solid fully disordered, at high temperature, and isn't the crystal's.", "An elastically stable crystal can still have unstable vibrations.", "The remaining notes are on the crystal's structure and ground state.", "The gap in r²SCAN is typically 20 to 30% too narrow, by our tests."], "caution": "The crystal's structure or ground state is in some doubt; see the notes after the results.", "values": {"bulk_modulus_GPa": 39.0, "shear_modulus_GPa": 21.9, "young_modulus_GPa": 55.3, "poisson_ratio": 0.26, "elastically_stable": true, "elastic_constants_GPa": {"C11": 99.4, "C12": 13.4, "C13": 28.6, "C22": 78.2, "C23": 23.9, "C33": 50.5, "C44": 22.1, "C55": 19.7, "C66": 18.6}, "density_g_per_cm3": 2.4, "hydrostatic_bulk_modulus_GPa": 38.1, "bulk_modulus_bounds_GPa": [38.1, 40.0], "shear_modulus_bounds_GPa": [20.8, 22.9], "universal_anisotropy_index": 0.54, "bulk_over_shear_modulus": 1.79, "young_moduli_along_x_y_z_GPa": [83.2, 66.9, 37.0], "linear_compressibilities_along_x_y_z_per_TPa": [5.22, 7.89, 13.1], "longitudinal_sound_speed_km_per_s": 5.33, "transverse_sound_speed_km_per_s": 3.02, "mean_sound_speed_km_per_s": 3.36, "debye_temperature_K": 437, "minimum_lattice_thermal_conductivity_W_per_m_K": 1.2}, "structure": {"cell": {"a": 13.15, "b": 8.218, "c": 4.865}, "sites": [["Li", "8d", 0.1038, 0.0689, 0.1001], ["S", "4c", 0.2836, 0.25, 0.7777], ["S", "4c", 0.4964, 0.25, 0.8862], ["O", "4c", 0.0553, 0.25, 0.3618], ["O", "4c", 0.1993, 0.25, 0.969], ["O", "4c", 0.3815, 0.25, 0.9997], ["O", "8d", 0.0081, 0.102, 0.7746], ["O", "8d", 0.206, 0.6018, 0.1226]], "relaxed_in": "r²SCAN", "starting_structure": "a calculated one from the Materials Project"}, "ground_state": {"method": "r²SCAN", "program": "dft", "energy_above_hull_meV_per_atom": 0, "magnetic_order": "none"}, "notes_on_the_results": {"notes": ["The remaining notes are on the crystal's structure and ground state.", "Learned potentials relaxed some other structures of this formula and put them higher, and DFT didn't calculate them, so one may still be lower."]}, "run_times": {"this_property": ["r²SCAN relaxation in a fixed cell for the elastic constants, 5 runs (44 atoms, 36 k-points): from 1.7 min (7 steps) to 4.5 min (8 steps) on 4 vCPUs (Intel Xeon), summing to 14 min.", "r²SCAN relaxation in a fixed cell for the elastic constants (44 atoms, 36 k-points, 8 steps): 4 s on one H100 GPU.", "r²SCAN relaxation in a fixed cell for the elastic constants (44 atoms, 36 k-points, 2 steps): 14 s on 16 vCPUs (AMD EPYC).", "Together these used 59 vCPU-minutes and 4 s of an H100."]}}